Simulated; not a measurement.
{"property": "adsorption energy", "adsorbate": "ZrCl4", "adsorbate_name": "zirconium tetrachloride", "adsorbate_formula": "Cl4Zr", "surface": "TiN(111), with a full layer of O in the places of the next N", "series": ["Adsorption of compounds of Zr on TiN(111), with a full layer of O in the places of the next N, changing the ligands", "Adsorption of the compounds MCl4 on TiN(111), with a full layer of O in the places of the next N, changing the central atom M", "Adsorption of ZrCl4 on TiN(111), changing how the surface is ended"], "definition": "The energy of the slab with one adsorbate, less those of the relaxed clean slab and the free adsorbate, so that a negative one means binding. It has no zero-point, thermal or spin–orbit term.", "method": "Plane-wave PAW DFT in our DFT code, with a dipole correction and Gaussian smearing of 0.2 eV, extrapolated to none. r²SCAN+rVV10 relaxed the slabs at a cutoff of 570 eV with a shifted 2×2 mesh, and their energies are single points with a shifted 3×3 mesh. rev-vdW-DF2 and vdW-DF2 each relaxed the lowest structure and its references again, with no search of its own (so a looser form may be lower in it) and with the slab scaled to its own lattice, at 510 eV (570 for vdW-DF2). VASP 6.6.1 repeated the main single points at 600 eV, from two starts of the spins and with a free moment. Its slabs had real-space projectors, and each of their starts began with a rough run in RPBE. The free adsorbate is in a box, at Γ with 0.01 eV of smearing. Our DFT code's cutoffs are the middle of a smooth edge, and its single points have its search for lower electronic states. The slab's runs have no spin.", "slab": "The slab was cut from the bulk crystal, with 7 atomic layers, of which 4 are Ti. The lowest 3 are held at the bulk's places. A held layer of O covers its back. Its cell has 48 Ti, 36 N and 24 O, and one adsorbate on one side, which is 1.08 per nm².", "search": "The learned potential PET-MAD with D3 and another learned potential proposed poses from 208 starts and 48 further moves. DFT took a few steps in 11 trials, and went on to relax 4. The search was for the whole molecule, and didn't look for its reactions, whose products may lie much lower. Starts were put in contact, so a barrier may lie between the gas and a structure here.", "known_errors": "This sort of face wasn't checked against measurements. On others r²SCAN+rVV10 mostly bound small adsorbates too strongly, with mean errors of 23% for atoms, radicals and CO on bare metals, 31% for other molecules there and 41% on bare conducting compounds. Against the RPA on its own structures, on Cu, Ru, Mo and TiN, r²SCAN+rVV10 bound molecules more strongly by 0.42 eV on average (44%, in 38 cases), and atoms and radicals by 0.45 eV (12%, in 17). rev-vdW-DF2 did so by 21% and 13%. In 70 random cases, two searches that were at least as thorough as this one differed by over 0.05 eV in five (by up to 1.2 eV, or about 50%), and in a sixth only one of them found a minimum with the molecule whole. So a lower structure is missed in a few per cent or more. In 25 cases, 1.3 to 2 times the area moved the energy by 0.02 eV on average (1%), and 0.19 at most. On ten metallic faces two more held layers moved CO's and O's energies by 0.06 eV on average (2%), and by 0.13 at most.", "notes": ["The full, ordered layer is an idealised ending."], "adsorption_energy_eV": {"r²SCAN+rVV10": -0.49, "rev-vdW-DF2": -0.4, "vdW-DF2": -0.45, "r²SCAN+rVV10 in VASP": -0.5}, "agreement": "The 3 functionals agree on the sign. They span 0.09 eV, or 18% of r²SCAN+rVV10's value.", "lower_product_from_another_start": {"about": "So in r²SCAN+rVV10 the whole adsorbate is at best metastable. The barrier to this wasn't calculated and may be high, and other products may lie lower.", "binding": "It is split into Cl3Zr (bonded to the surface's O) and Cl (bonded to the surface's Ti). Within the adsorbate 1 Zr–Cl bond opened. Within the slab 3 Ti–N bonds opened.", "energy_from_the_same_zero_eV": {"r²SCAN+rVV10": -1.63, "rev-vdW-DF2": -1.38, "vdW-DF2": -1.87}}, "in_r²SCAN+rVV10": {"geometry": {"about": "A bond here is a distance within 0.4 Å of the sum of two covalent radii, or 0.3 Å with H.", "binding": "No atom of it is within bonding distance of the surface, and it has no ordinary hydrogen bond.", "pair_that_comes_nearest_to_a_bond_ang": {"adsorbate Zr to surface O": 3.57}, "height_of_its_lowest_Cl_over_the_outermost_O_ang": 2.9, "its_most_changed_bonds_free_and_adsorbed_ang": {"Zr–Cl": [[2.323, 2.319], [2.323, 2.326], [2.323, 2.326], [2.324, 2.326]]}, "largest_move_in_the_slab_but_for_H_ang": {"O": 0.03}, "shortest_distance_to_its_periodic_images_ang": 7.21}, "parts_of_the_energy_eV": {"straining_the_slab": 0.01, "straining_the_adsorbate": 0.01, "joining_the_two_in_those_shapes": -0.51}, "rVV10's_term_within_the_whole_eV": -0.38, "bader_charges_e": {"net_on_the_adsorbate's_atoms": 0.02}, "dipole_of_the_free_adsorbate_debye": 0.01, "work_function_clean_and_covered_eV": [5.64, 5.74], "vibrations": {"about": "Harmonic and unscaled. The slab is fixed. Modes against the surface are rough, and those under 100 cm⁻¹ aren't listed.", "free_per_cm": [425, 423, 422, 373, 105, 104, 104], "adsorbed_per_cm": [425, 418, 418, 373, 113, 113, 107], "change_of_zero_point_energy_on_adsorption_eV": 0.01}, "other_relaxed_structures": [{"binding": "No atom of it is within bonding distance of the surface, and it has no ordinary hydrogen bond.", "energy_from_the_same_zero_eV": -0.46}], "structure": {"about": "In Å, from the slab's nearest atom, with z along the outward normal.", "cell_ang": [[10.347, 0.0, 0.0], [-5.174, 8.961, 0.0], [0.0, 0.0, 30.0]], "adsorbate": ["Zr 2.59 -1.47 3.60", "Cl 3.74 0.43 2.91", "Cl 2.59 -1.47 5.92", "Cl 0.37 -1.42 2.91", "Cl 3.66 -3.41 2.91"], "nearest_atoms_of_the_slab": ["O 0.00 0.00 0.00", "O 5.18 -0.01 0.00", "O 2.59 -4.49 0.00", "O 2.58 1.49 0.00", "O 5.18 -2.99 0.00", "O 0.00 -3.00 0.00", "O 2.59 -1.50 0.03", "Ti 3.46 -2.98 -0.92", "Ti 0.87 -1.49 -0.92", "Ti 3.46 0.00 -0.92"]}}, "as_the_other_functionals_relaxed_it": {"rev-vdW-DF2": {"lattice_longer_by_percent": 0.1, "distance_from_its_Zr_to_O_ang": 3.69}, "vdW-DF2": {"lattice_longer_by_percent": 2.5, "distance_from_its_Zr_to_O_ang": 3.74}}, "orbital_levels_from_the_vacuum_eV": {"about": "An empty level within 1.2 eV of the vacuum is left out.", "r²SCAN+rVV10": {"free_adsorbate": {"highest_filled": -8.67, "lowest_empty": -3.37}}}, "runs_below": "They are those on the slab with its adsorbate, and any that ran out of memory. The references' had like inputs, and are left out with their warnings. The first steps were stopped after six on purpose, which our DFT code can call a failure.", "run_times": ["relaxations with a learned potential, and not DFT (113 atoms): 21 s on one shared H100.", "search for poses with the learned potential PET-MAD-S 1.6.0 and D3 (113 atoms): 1,008 s on 16 vCPUs (AMD EPYC).", "r²SCAN+rVV10 first steps from several poses in our DFT code, 4 runs (113 atoms): 128 to 704 s each on 8 vCPUs (AMD EPYC).", "r²SCAN+rVV10 relaxation in our DFT code, 3 runs (113 atoms): 80 to 257 s each on 8 vCPUs (AMD EPYC).", "r²SCAN+rVV10 forces at displaced structures, for vibrations, in our DFT code (113 atoms): 2,337 s on 8 vCPUs (AMD EPYC).", "run in our DFT code that needed more memory, 2 runs: 558 to 600 s each on 8 vCPUs (AMD EPYC).", "r²SCAN+rVV10 single point in our DFT code (113 atoms): 412 s on 16 vCPUs (AMD EPYC).", "r²SCAN+rVV10 single point in our DFT code, 3 runs (113 atoms): 542 to 690 s each on 8 vCPUs (AMD EPYC, Intel Xeon).", "rev-vdW-DF2 relaxation in our DFT code, 2 runs (113 atoms): 166 to 230 s each on 8 vCPUs (AMD EPYC, Intel Xeon).", "rev-vdW-DF2 single point in our DFT code, 2 runs (113 atoms): 118 to 119 s each on 8 vCPUs (AMD EPYC).", "vdW-DF2 relaxation in our DFT code, 2 runs (113 atoms): 243 to 352 s each on 8 vCPUs (AMD EPYC).", "vdW-DF2 single point in our DFT code, 2 runs (113 atoms): 187 to 196 s each on 8 vCPUs (Intel Xeon)."]}